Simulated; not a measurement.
{"formula": "PrPtF7", "space_group": "P2_1/c", "property": "band gap", "method": {"name": "HSE06, without phonons or spin–orbit coupling, but for the values that name the coupling", "program": "our DFT code", "known_error": "We have no test on such crystals, and in our tests on nine compounds of Pd, Pt or Ir without moments, none an oxide, fluoride or chloride, HSE06 missed the measured gap by 0.3 eV on average, either way."}, "notes": ["If this gap lies between the filled and the empty d levels of Pt, excitations within that shell can absorb light far below it.", "HSE06's band edges were sought on its k-mesh, at points where the ground state's bands lie at or near their edges, and where its own levels pointed to a narrower gap. So a place that symmetry doesn't fix is usually taken from those bands, and is only rough.", "Real 4f levels can lie within the gap, and absorb light below it.", "Coordinates of k are in the reciprocal axes of the conventional cell.", "The remaining notes are on the crystal's structure and ground state.", "Pr is calculated as trivalent, with its 4f electrons held in the core, so their moment and levels are left out. Its PAW file is pslibrary's, regenerated with an added f projector that was set by agreement with VASP.", "Pr's filled 4f level can really lie above the anions' bands, and narrow the gap greatly. Pr₂O₃'s measured optical gap is 3.9 eV (quoted by Boust et al., arXiv:2110.00400), while in our test HSE06 gave 5.3 with Pr's 4f shell frozen.", "The ground state's values with spin–orbit coupling are our DFT code's without it, plus the changes that VASP finds in r²SCAN, since our DFT code can't add it with our PAW files that hold 4f electrons in the core."], "caution": "The crystal's structure or ground state is in some doubt; see the notes after the results.", "values": {"band_gap_eV": 4.75, "gap_type": "indirect, but nearly direct", "valence_top_at": "near k = (0.48, 0.39, 0.02)", "conduction_bottom_at": "Γ", "least_direct_gap_eV": 4.76, "least_direct_gap_at": "Γ", "band_gap_with_spin_orbit_eV": 4.52, "least_direct_gap_with_spin_orbit_eV": 4.53}, "structure": {"cell": {"a": 9.177, "b": 5.573, "c": 12.301, "beta": 118.47}, "sites": [["Pr", "4e", 0.1889, 0.2386, 0.2635], ["Pt", "4e", 0.2731, 0.7442, 0.0418], ["F", "4e", 0.033, 0.7422, 0.9511], ["F", "4e", 0.0383, 0.6097, 0.7294], ["F", "4e", 0.261, 0.5628, 0.1716], ["F", "4e", 0.2723, 0.036, 0.1271], ["F", "4e", 0.2801, 0.0523, 0.4616], ["F", "4e", 0.2898, 0.5704, 0.4148], ["F", "4e", 0.4871, 0.2358, 0.3638]], "relaxed_in": "r²SCAN", "starting_structure": "a calculated one from the Materials Project"}, "ground_state": {"method": "r²SCAN", "program": "our DFT code", "energy_above_hull_meV_per_atom": 0, "band_gap_eV": 3.07, "band_gap_with_spin_orbit_eV": 2.84, "magnetic_order_without_4f_moments": "none"}, "notes_on_the_results": {"notes": ["The gap with spin–orbit coupling is HSE06's, less the 0.23 eV that the coupling takes from the gap in VASP's r²SCAN on this structure. That is only an estimate, and may be too wide, since VASP's band edges weren't searched for. The least direct gap with it is estimated in the same way. The coupling can't be added in our DFT code, since our PAW files with 4f electrons in the core are only scalar-relativistic.", "The remaining notes are on the crystal's structure and ground state.", "The ground state's band edges weren't searched for again with spin–orbit coupling, so its gap with that may be too wide."]}, "run_times": {"this_property": ["Our DFT code, HSE06 single point with band energies (36 atoms, 12 k-points, bands at 8 k-points): 8.2 min on 16 vCPUs (AMD EPYC)."]}}